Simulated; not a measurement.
{"formula": "Bi2Ge2S5", "space_group": "P-3m1", "property": "point defect", "of": {"defect": "S vacancy", "site": ["S", "1a", 0, 0, 0]}, "method": {"name": "r²SCAN+rVV10 supercell at one k-point, searched from several starting structures in PBEsol, corrected for its size, and set against HSE06's band edges", "program": "VASP 6.6.1, with our DFT code for the band edges and the permittivity, and pydefect 0.10.1 for the correction", "known_error": "Seven anion vacancies' levels were 0.6 eV from measured ones on average; formation energies were 0.5 eV off for Schottky and Frenkel pairs, nearly all in halides, and a like calculation of neutral oxygen vacancies was 0.8 eV off."}, "notes": ["The remaining notes are on the crystal's structure and ground state.", "The ground state's two gaps alone don't show whether spin–orbit coupling has inverted the bands.", "Without spin–orbit coupling, the gap in r²SCAN+rVV10 of a compound of Pb, Bi or Po can be far wider than the real one, as it is in PbTe and Bi₂Te₃.", "With spin–orbit coupling a gap in r²SCAN+rVV10 is usually too narrow, unless the bands are inverted, so it needn't be nearer the real one than the gap without."], "caution": "Some of these results are doubtful; see the notes after them.", "structure": {"cell": {"a": 3.925, "c": 15.657}, "sites": [["Bi", "2c", 0, 0, 0.3154], ["Ge", "2d", "1/3", "2/3", 0.0971], ["S", "1a", 0, 0, 0], ["S", "2d", "1/3", "2/3", 0.4099], ["S", "2d", "1/3", "2/3", 0.8074]], "relaxed_in": "r²SCAN+rVV10", "starting_structure": "a calculated one, made by putting other elements into a structure from the Materials Project or the Crystallography Open Database and relaxing it with the learned potential PET-OMat"}, "values": {"host_band_gap_eV": 0.98, "stable_charges": [2, 1, 0], "further_charges_may_be_stable": true, "transition_levels": [{"charges": "+2/+1", "above_valence_band_eV": 0.98, "below_conduction_band_eV": 0.0, "kind": "shallow donor"}, {"charges": "+1/0", "above_valence_band_eV": 0.98, "below_conduction_band_eV": 0.0, "kind": "shallow donor"}], "formation_energy_with_fermi_level_at_valence_band_top_eV": {"+2": -1.57, "+1": -0.59, "0": 0.4}, "formation_energy_with_fermi_level_in_mid_gap_eV": -0.58, "growth_for_these_energies": {"favours_the_defect": "most", "chemical_potentials_from_elements_at_0_K_eV": {"S": -0.6}, "in_equilibrium_with": ["the phases into which the crystal would decompose, in its place", "elemental Ge", "solid GeS₂ from the Materials Project"]}}, "ground_state": {"method": "r²SCAN+rVV10", "program": "our DFT code", "energy_above_hull_meV_per_atom": 85, "magnetic_order": "none"}, "notes_on_the_results": {"notes": ["By its imaginary polar vibration the perfect crystal would distort at 0 K, and these numbers are for the undistorted form.", "Charges from +2 to 0 were calculated, in a supercell of 63 atoms whose images lie 10.4 Å apart. There, at one mean-value k-point, away from Γ, VASP relaxed nine defect structures with PBEsol, and then, with r²SCAN+rVV10, the best at each charge that the defect held. A relaxation stops, often at its first step in the second functional, once it is predicted to gain under 4 meV more in the first or 8 meV in the second, and that gain is counted. One that runs out of steps may have up to 50 meV left. The size correction (after Kumagai and Oba) uses a static permittivity taken as 18 to over 200 by axis. In our DFT code's perturbation theory with r²SCAN a polar vibration is imaginary, at 100i cm⁻¹, so the crystal has no static permittivity of its own, and that vibration is taken as real and very soft. Of three sites it is on the one that is lowest at a charge of +2, by 0.16 and 0.22 eV in PBEsol. Its other charges were started only there, and on another site its levels may differ.", "Aligned by the mean electrostatic potential, HSE06's valence-band top lies 0.19 eV below r²SCAN+rVV10's, and its conduction-band bottom 0.08 eV above r²SCAN+rVV10's, whose gap is 0.72 eV with the supercell's settings. These values leave out spin–orbit coupling, which narrows the ground state's gap by 0.34 eV. Unless it is said below, a deep level stays put while those edges move, so its depth changes by that edge's shift.", "The level (+2/+1) is shallow: no deeper state of its electron was found by a search that began in PBEsol, and a hydrogen-like model with a calculated band mass of 0.25 free-electron masses binds it by under 0.01 eV. The level (+1/0) is shallow: no deeper state of its electron was found by a search that began in PBEsol, and a hydrogen-like model with a calculated band mass of 0.25 free-electron masses binds it by under 0.01 eV.", "At a charge of +2, its 6 nearest Ge (at first 2.73 Å away) move about 0.05 Å outwards.", "At a charge of 0 it or the atoms near it can rearrange, but the best such structure that was found misses being stable by 0.53 eV where it comes nearest: its 6 nearest Ge (at first 2.73 Å away) move by up to 0.2 Å outwards and 0.4 Å inwards.", "These energies put the crystal 85 meV per atom above its competing phases of other formulas, so it is taken as level with them, which narrows the chemical potentials' range or fixes them.", "No run was made at a negative charge, since the search stops where PBEsol shows no level of the defect's own for more electrons, so such a state isn't ruled out.", "With the Fermi level less than 0.78 eV above the valence-band top its energy is below zero, so it would form until it had pushed the Fermi level back. No growth is in equilibrium with so unstable a crystal. Its own atoms' chemical potentials are on average 0.09 eV higher than those that are used, and one element's may be many times that, which would shift the formation energies, but not the levels."]}, "run_times": {"this_property": ["Our DFT code, r²SCAN single point (9 atoms, 72 k-points): 7 s on 4 vCPUs (Intel Xeon Platinum 8375C).", "Our DFT code, r²SCAN single point (9 atoms, 225 k-points): 8 s on 4 vCPUs (AMD EPYC).", "Our DFT code, r²SCAN single point with band energies, 4 runs (9 atoms, 144 k-points): from 4 s (bands at 4 k-points) to 16 s (bands at 96 k-points) on 4 vCPUs (AMD EPYC), summing to 36 s.", "Our DFT code, HSE06 single point with band energies (9 atoms, 98 k-points, bands at 3 k-points): 64 s on 16 vCPUs (AMD EPYC).", "Our DFT code, r²SCAN DFPT Γ-point phonons, permittivity and Born charges with their ground state (9 atoms, 144 k-points, 972-point k-mesh for the density and further k-points of its own for the field's response): 3.7 min on 4 vCPUs (AMD EPYC 9R45).", "pydefect, finite-size charge corrections, 7 runs: 2 to 5 s each on 4 vCPUs (Intel Xeon), summing to 26 s.", "Its runs, timed or not, include those on the perfect crystal, and any on an element, but not those behind its hull of competing phases."]}}